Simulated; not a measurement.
{"formula": "PbAuO2", "space_group": "P-1", "property": "refractive index and optical absorption", "method": {"name": "r²SCAN by independent particles, moved to HSE06's gap, without excitons, local fields, phonons or spin–orbit coupling", "program": "dft", "known_error": "In our tests on 54 crystals with direct gaps over 1.2 eV, it missed the refractive index measured below the gap by 3% on average, while Abbe numbers were about a quarter too high, and absorption near the edge was often only half the measured."}, "notes": ["If p, d or f levels of Pb and Au form a band edge, spin–orbit coupling mixes them, which can brighten a weak or forbidden transition, though not one that parity forbids, and can shrink the spread between polarisations.", "The onsets share the error of HSE06's gap. In our tests on 150 semiconductors to which it gave 1 to 4 eV, HSE06 missed the measured gap by 0.3 eV on average, and was up to about 1 eV too narrow in ionic ones.", "Coordinates of k are in the reciprocal axes of the conventional cell."], "caution": "Some of these results are doubtful; see the notes after them.", "structure": {"cell": {"a": 3.655, "b": 5.569, "c": 6.856, "alpha": 88.29, "beta": 83.51, "gamma": 89.28}, "sites": [["Pb", "2i", 0.3083, 0.4983, 0.2597], ["Au", "1a", 0, 0, 0], ["Au", "1b", 0, 0, 0.5], ["O", "2i", 0.1261, 0.8268, 0.747], ["O", "2i", 0.2182, 0.3136, 0.5632]], "relaxed_in": "r²SCAN", "starting_structure": "a calculated one from the Materials Project"}, "values": {"refractive_index_at_long_wavelengths": 2.59, "electronic_permittivity": 6.69, "refractive_index_at_589_nm": 2.87, "refractive_index_at_589_nm_by_polarisation": {"at 41° from a": 2.59, "at 30° from b": 2.92, "at 31° from c": 3.08}, "birefringence_at_long_wavelengths": 0.337, "birefringence_at_589_nm": 0.493, "abbe_number": null, "onset_of_direct_absorption_at_1_per_μm_eV": 2.15, "onset_above_band_gap_eV": 0.87, "onset_of_direct_absorption_at_10_per_μm_eV": 2.66, "direct_absorption_at_589_nm_per_μm": 0.93, "efficiency_of_an_ideal_solar_cell_0.5_μm_thick_by_direct_absorption_percent": 11.3}, "ground_state": {"method": "r²SCAN", "program": "dft", "energy_above_hull_meV_per_atom": 51, "magnetic_order": "none"}, "notes_on_the_results": {"notes": ["Every transition is moved up by 0.75 eV, which makes the least direct gap 1.91 eV, as in HSE06. The band gap in HSE06 is 1.28 eV, and without phonons nothing is absorbed between the two.", "The transition across r²SCAN's least direct gap, at a point near k = (−0.41, 0.35, 0.3), is weak: its Kane energy 2|p|²/m is 0.12 eV, as a mean over polarisations. No transition at that point up to 3.0 eV higher has a mean Kane energy of 1 eV.", "Some polarisation reaches 1 per μm at 1.94 eV, and at 2.49 eV all of them do, a spread of 0.56 eV. The first polarisation lies at 29° from a and the last at 38° from c, 73° apart.", "Up to 9 eV, the mean ε₂, smoothed by 0.1 eV, has a peak of 10 at 5.5 eV.", "Light of 589 nm lies above the direct gap, so the index there is the real part of a complex one, which we haven't tested and which can change fast with the wavelength. The mean index rises by 0.2842 from 656 to 486 nm, for an Abbe number of 6.6, which doesn't count, since the crystal absorbs at or near those wavelengths.", "Sunlight (AM1.5G) offers 36.4 mA/cm² above the band gap of 1.28 eV, of which a film 500 nm thick on a mirror, with no reflection at its front, absorbs 12.9 by direct transitions. With only the radiative loss of a perfect absorber with that gap, a film's efficiency would be 11.3%. With so indirect a gap a real film also absorbs with a phonon's help, as silicon does, and could be far more efficient.", "Spin–orbit coupling, which is left out, narrows the least direct gap by 0.06 eV, and may move the onsets by as much.", "The remaining notes are on the crystal's structure and ground state.", "Learned potentials relaxed some other structures of this formula and put them higher, and DFT didn't calculate them, so one may still be lower.", "In our tests on compounds of Rh, Ir, Pd, Pt or Au with oxygen or a halogen, so narrow a gap in r²SCAN was typically 45 to 65% narrower than HSE06's, which may itself be too wide."]}, "run_times": {"this_property": ["HSE06 single point with band energies (8 atoms, 108 k-points, bands at 6 k-points): 23 s on 16 vCPUs (Intel Xeon).", "r²SCAN single point with independent-particle optics (8 atoms, 256 k-points, 74 bands, k·p interpolation between the k-points): 67 s on 4 vCPUs (Intel Xeon).", "r²SCAN single point with independent-particle optics (8 atoms, 256 k-points, 1 k-point for the optics, 12 empty bands): 36 s on 4 vCPUs (Intel Xeon).", "Together these used 13 vCPU-minutes."]}}